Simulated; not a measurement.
{"material": "amorphous Al₂Zr₂O₇ on monolayer WSe₂", "family": "amorphous insulators on monolayer channels", "design": {"channel": "WSe2", "host": "Al", "guest": "Zr", "share": 0.5, "nitrogen": 0}, "what": "one periodic stack of amorphous Al₂Zr₂O₇ and monolayer WSe₂, with two interfaces", "formula": "Al24W12Zr24H8O88Se24", "method": "A stack is periodic, with one perfect trigonal prismatic sheet of 12 formula units between the two faces of a film of the insulator. The film was melted and quenched alone by the learned potential PET-MAD, with every mass set to 25 u, and four hydrogens on each face, which extra anions balance (two H₂O in an oxide). Restraints kept it within 21 Å, the anions apart, and each hydrogen on an anion near its face. That potential, with D3's dispersion, laid the sheet on the film and set the stack's height. Then r²SCAN+rVV10 relaxed its atoms for up to about eight steps at Γ, and r²SCAN at one other k-point lined up the sheet and the film's middle by the potentials at their atoms. The insulator's edges are medians over 6 cells of the glass alone, which PET-MAD quenched and r²SCAN relaxed. They are from PBE0 with 1/ε∞ of exact exchange, in one snapshot of PET-MAD's zero-point and 300 K vibrations. The sheet is cut from the 2H crystal, as r²SCAN+rVV10 relaxes that. Its edges are the free sheet's in HSE06, each moved as spin–orbit coupling moves r²SCAN's. The code is our DFT code, but for the crystal, the spin–orbit shifts and the glass's ε∞, which are VASP's.", "check_against_measurements": {"summary": "This method failed its check, against 20 barriers for holes by photoemission on MoS₂ and WS₂ of one or more layers. A change of insulator was 1.31 eV off (root mean square), where 0.5 was allowed and predicting no change gives 1.28. The values were 1.0 eV off, and the worst, one each of TiO₂ and ZnO, 2.5 eV. Three changes of channel on silica were 0.95 eV off, against 0.57. Six conduction edges by internal photoemission were from 0.4 eV too low to 1.4 eV too high. These figures are from before hydrogen was tethered to the anions in the melt. The channel's gap, which the barrier for electrons subtracts, is unchecked, as are the density, the permittivity and the bonds.", "properties": {}}, "caveats": ["The barriers rest on the dipoles of the film's faces, which the potential and the assumed amount of hydrogen set, and the standard errors leave that out. The potential feels no long-range field, and nothing keeps a film unpolarised. So a stack's barriers are for the film's middle, between faces whose own can differ by 2 eV. An insulator that is grown on a sheet may meet it quite differently, and its screening of the sheet's gap isn't included.", "A stack has a gap if r²SCAN gives it over 0.3 eV at its one k-point. The others are averaged in, and the mean is unsound if they are the majority.", "By our own rule, a cell is partly crystallised if its cations' strongest Bragg peak is over half a perfect crystal's. Glassy ones have 0.15 to 0.4 of it, and some lie between.", "The hybrid's gaps of these glasses can miss those of real films by about 2 eV either way. Silica's is 9.9 eV against a measured 8.9 (Afanas'ev and Stesmans, 2000).", "The quick quench leaves defects in some films, such as molecules of water, or silicon with under four anions."], "this_stack": {"electron_barrier_ev": 1.054, "hole_barrier_ev": 3.517, "r2scan_gap_at_one_k_point_ev": 2.243}, "mean_of_all_stacks": {"electron_barrier_ev": 1.216, "hole_barrier_ev": 3.355, "percent_with_a_gap": 100.0}, "partly_crystallised": false, "strongest_bragg_peak_of_the_cations": 0.172, "closest_pair_across_without_hydrogen": {"atoms": "Se–O", "angstrom": 3.1}, "hydrogens_on_no_anion": 0, "oxygens_with_two_or_more_hydrogens": 0, "quench_ps": 13.8, "structure_from_learned_potential": {"lattice_angstrom": [[11.424, 0.0, 0.0], [-5.712, 9.894, 0.0], [0.0, 0.0, 25.661]], "sites_fractional": [["W", 0.1785, 0.6665, 0.0632], ["Se", 0.8465, 0.335, 0.9977], ["Se", 0.8443, 0.3331, 0.1276], ["W", 0.3447, 0.0022, 0.0619], ["Se", 0.0119, 0.6666, 0.9999], ["Se", 0.0116, 0.6674, 0.128], ["W", 0.1781, 0.1671, 0.0628], ["Se", 0.8453, 0.8339, 0.9977], ["Se", 0.8441, 0.8337, 0.1278], ["W", 0.345, 0.501, 0.0627], ["Se", 0.0116, 0.1666, 0.9983], ["Se", 0.0114, 0.1669, 0.1278], ["W", 0.5122, 0.8341, 0.062], ["Se", 0.1777, 0.5, 0.998], ["Se", 0.1784, 0.5001, 0.1279], ["W", 0.5116, 0.3352, 0.062], ["Se", 0.1769, 0.0003, 0.9975], ["Se", 0.179, 0.0012, 0.1275], ["W", 0.6778, 0.6676, 0.0626], ["Se", 0.3439, 0.334, 0.9975], ["Se", 0.3454, 0.3342, 0.1275], ["W", 0.8447, 0.0002, 0.0628], ["Se", 0.5116, 0.667, 0.9973], ["Se", 0.5113, 0.668, 0.1273], ["W", 0.679, 0.168, 0.0619], ["Se", 0.3441, 0.8336, 0.9977], ["Se", 0.3456, 0.8361, 0.1261], ["W", 0.8442, 0.4999, 0.0633], ["Se", 0.5119, 0.1682, 0.9971], ["Se", 0.5125, 0.1689, 0.1259], ["W", 0.0114, 0.8345, 0.0632], ["Se", 0.6795, 0.5017, 0.9976], ["Se", 0.6772, 0.5007, 0.1275], ["W", 0.0116, 0.3335, 0.0628], ["Se", 0.6793, 0.0009, 0.9974], ["Se", 0.6775, 0.0011, 0.127], ["O", 0.8955, 0.116, 0.5903], ["O", 0.5012, 0.7705, 0.4548], ["O", 0.9109, 0.5722, 0.6613], ["O", 0.4124, 0.5678, 0.6176], ["Al", 0.9236, 0.453, 0.5744], ["O", 0.6658, 0.5726, 0.6615], ["O", 0.0002, 0.7161, 0.4148], ["Zr", 0.5951, 0.3154, 0.7784], ["O", 0.0244, 0.2693, 0.7879], ["O", 0.9882, 0.6988, 0.8911], ["Al", 0.5695, 0.8038, 0.3922], ["O", 0.3093, 0.4685, 0.4156], ["O", 0.6204, 0.3104, 0.4989], ["Al", 0.0227, 0.2679, 0.5607], ["O", 0.3241, 0.7409, 0.6425], ["Zr", 0.4237, 0.1771, 0.6463], ["O", 0.3722, 0.061, 0.2311], ["O", 0.8314, 0.3279, 0.6208], ["O", 0.6217, 0.9924, 0.4043], ["O", 0.4296, 0.1267, 0.7698], ["Al", 0.9293, 0.6, 0.837], ["O", 0.3868, 0.0701, 0.5703], ["O", 0.2091, 0.1999, 0.3433], ["Zr", 0.004, 0.7291, 0.3274], ["O", 0.7845, 0.4936, 0.3671], ["Zr", 0.0538, 0.0567, 0.383], ["Zr", 0.9213, 0.2489, 0.4572], ["O", 0.7016, 0.7388, 0.8415], ["O", 0.582, 0.9372, 0.6601], ["Al", 0.3339, 0.9567, 0.7491], ["Al", 0.7279, 0.6421, 0.7962], ["Zr", 0.9864, 0.5422, 0.7312], ["Zr", 0.4639, 0.4756, 0.6976], ["Al", 0.7585, 0.0673, 0.3553], ["O", 0.4862, 0.4125, 0.4277], ["Al", 0.7507, 0.8798, 0.8045], ["O", 0.1489, 0.151, 0.8542], ["O", 0.9043, 0.6825, 0.7821], ["Al", 0.0817, 0.8838, 0.5527], ["O", 0.1702, 0.3568, 0.5972], ["Al", 0.5012, 0.8168, 0.2933], ["Al", 0.5327, 0.8518, 0.7225], ["O", 0.2808, 0.469, 0.7035], ["O", 0.5863, 0.5103, 0.7658], ["O", 0.5016, 0.2183, 0.3795], ["Zr", 0.8024, 0.1495, 0.7768], ["O", 0.6608, 0.9438, 0.7693], ["O", 0.8431, 0.6835, 0.2819], ["O", 0.859, 0.1604, 0.7022], ["O", 0.0773, 0.0695, 0.7396], ["Zr", 0.8273, 0.727, 0.4323], ["O", 0.3183, 0.2985, 0.5193], ["Zr", 0.8871, 0.3933, 0.3563], ["O", 0.4199, 0.7202, 0.3522], ["O", 0.3705, 0.7944, 0.2466], ["O", 0.5704, 0.7245, 0.2606], ["Zr", 0.116, 0.2802, 0.7219], ["Al", 0.0189, 0.1843, 0.8492], ["O", 0.5282, 0.3278, 0.7014], ["O", 0.8034, 0.0652, 0.4885], ["Al", 0.3302, 0.923, 0.2694], ["Al", 0.35, 0.6809, 0.4917], ["Al", 0.1619, 0.7873, 0.4405], ["Al", 0.1675, 0.1583, 0.5033], ["O", 0.4637, 0.9584, 0.3156], ["O", 0.7976, 0.2151, 0.3215], ["O", 0.581, 0.321, 0.5919], ["O", 0.9944, 0.2838, 0.8938], ["O", 0.3325, 0.5342, 0.5164], ["Al", 0.6621, 0.4673, 0.5359], ["O", 0.0023, 0.519, 0.8075], ["Al", 0.2241, 0.816, 0.6571], ["O", 0.9059, 0.7857, 0.5633], ["O", 0.3948, 0.8133, 0.539], ["Zr", 0.4532, 0.0298, 0.3893], ["O", 0.179, 0.8609, 0.5035], ["Zr", 0.0127, 0.8637, 0.7375], ["O", 0.9381, 0.3476, 0.5266], ["O", 0.0398, 0.3936, 0.3998], ["Al", 0.7359, 0.7493, 0.6807], ["Al", 0.3467, 0.9353, 0.5275], ["Zr", 0.7178, 0.4125, 0.6568], ["O", 0.1163, 0.7479, 0.7125], ["O", 0.1887, 0.9385, 0.7838], ["O", 0.0658, 0.2325, 0.4982], ["O", 0.2256, 0.6717, 0.4451], ["O", 0.677, 0.9013, 0.3272], ["O", 0.0581, 0.4349, 0.6956], ["O", 0.7427, 0.5016, 0.8415], ["O", 0.6382, 0.844, 0.543], ["O", 0.085, 0.0364, 0.5513], ["O", 0.4596, 0.0215, 0.4743], ["O", 0.6641, 0.714, 0.3883], ["O", 0.447, 0.2919, 0.8366], ["O", 0.6339, 0.0909, 0.5586], ["Zr", 0.8449, 0.9292, 0.5541], ["Zr", 0.3671, 0.3745, 0.3628], ["O", 0.6939, 0.22, 0.8048], ["O", 0.7817, 0.2931, 0.4233], ["O", 0.3926, 0.8471, 0.7477], ["O", 0.5557, 0.7142, 0.698], ["O", 0.0901, 0.5569, 0.5899], ["Zr", 0.5258, 0.774, 0.6118], ["Zr", 0.2556, 0.1443, 0.7961], ["O", 0.2602, 0.9068, 0.3939], ["O", 0.7777, 0.4087, 0.7332], ["Al", 0.9275, 0.6985, 0.6178], ["O", 0.1162, 0.8105, 0.6064], ["O", 0.158, 0.0823, 0.4438], ["Zr", 0.7395, 0.1275, 0.6368], ["O", 0.8203, 0.5301, 0.5719], ["O", 0.861, 0.0422, 0.83], ["O", 0.7371, 0.5551, 0.4721], ["O", 0.9349, 0.8613, 0.3586], ["Zr", 0.6066, 0.9641, 0.4936], ["O", 0.3678, 0.3206, 0.6336], ["O", 0.7342, 0.838, 0.6237], ["O", 0.2601, 0.4561, 0.3154], ["O", 0.5296, 0.5028, 0.537], ["O", 0.9177, 0.8032, 0.6684], ["Al", 0.4084, 0.453, 0.481], ["O", 0.9116, 0.1114, 0.3896], ["O", 0.2972, 0.2957, 0.7465], ["O", 0.797, 0.8096, 0.7488], ["O", 0.6017, 0.1799, 0.6633], ["Al", 0.3599, 0.4162, 0.5765], ["O", 0.1614, 0.8476, 0.2879], ["O", 0.8699, 0.8758, 0.4756], ["O", 0.5272, 0.4999, 0.311], ["Zr", 0.6974, 0.7134, 0.3081], ["Zr", 0.6472, 0.3754, 0.4239], ["Zr", 0.2211, 0.5623, 0.3761], ["O", 0.3056, 0.9873, 0.6802], ["Zr", 0.2104, 0.5325, 0.6384], ["Al", 0.557, 0.189, 0.5479], ["O", 0.0639, 0.5778, 0.3344], ["H", 0.4839, 0.5112, 0.2802], ["H", 0.4661, 0.126, 0.2266], ["H", 0.3554, 0.7512, 0.213], ["H", 0.1882, 0.382, 0.2967], ["H", 0.0839, 0.7514, 0.8966], ["H", 0.7014, 0.4848, 0.8755], ["H", 0.0058, 0.3659, 0.8784], ["H", 0.4465, 0.3719, 0.8479]]}, "structure_after_r2scan": {"lattice_angstrom": [[11.424, 0.0, 0.0], [-5.712, 9.894, 0.0], [0.0, 0.0, 25.661]], "sites_fractional": [["W", 0.1671, 0.5522, 0.0609], ["Se", 0.8346, 0.2203, 0.9956], ["Se", 0.8348, 0.2205, 0.1261], ["W", 0.3348, 0.8883, 0.061], ["Se", 0.0011, 0.553, 0.996], ["Se", 0.001, 0.5536, 0.126], ["W", 0.1684, 0.0542, 0.0611], ["Se", 0.8351, 0.7211, 0.9958], ["Se", 0.8351, 0.7209, 0.1261], ["W", 0.3349, 0.3877, 0.061], ["Se", 0.0014, 0.0542, 0.9959], ["Se", 0.0013, 0.0541, 0.1259], ["W", 0.5028, 0.7209, 0.0607], ["Se", 0.1684, 0.387, 0.9956], ["Se", 0.168, 0.3869, 0.1262], ["W", 0.5013, 0.2208, 0.0606], ["Se", 0.1684, 0.888, 0.9961], ["Se", 0.1677, 0.887, 0.1263], ["W", 0.6684, 0.5547, 0.0609], ["Se", 0.3345, 0.221, 0.9957], ["Se", 0.3351, 0.221, 0.126], ["W", 0.8345, 0.8872, 0.0609], ["Se", 0.5015, 0.5539, 0.9955], ["Se", 0.502, 0.5544, 0.126], ["W", 0.6686, 0.0541, 0.0608], ["Se", 0.3344, 0.7205, 0.996], ["Se", 0.3348, 0.7196, 0.1248], ["W", 0.8346, 0.3867, 0.0609], ["Se", 0.5016, 0.0542, 0.9956], ["Se", 0.5025, 0.0547, 0.1257], ["W", 0.0014, 0.7205, 0.0608], ["Se", 0.6686, 0.3881, 0.9955], ["Se", 0.6679, 0.3874, 0.1257], ["W", 0.0015, 0.2211, 0.0608], ["Se", 0.6687, 0.8877, 0.9954], ["Se", 0.6682, 0.8874, 0.1261], ["O", 0.8991, 0.1481, 0.5905], ["O", 0.5008, 0.795, 0.4555], ["O", 0.9172, 0.6032, 0.6601], ["O", 0.4167, 0.6028, 0.6161], ["Al", 0.9269, 0.484, 0.5736], ["O", 0.6718, 0.6072, 0.6613], ["O", 0.0009, 0.7394, 0.4152], ["Zr", 0.6031, 0.3494, 0.7783], ["O", 0.0317, 0.3019, 0.7867], ["O", 0.0051, 0.7225, 0.8949], ["Al", 0.5667, 0.8262, 0.3924], ["O", 0.3105, 0.4867, 0.4161], ["O", 0.6255, 0.338, 0.4985], ["Al", 0.0263, 0.3003, 0.5612], ["O", 0.3267, 0.7735, 0.6431], ["Zr", 0.429, 0.21, 0.6467], ["O", 0.3545, 0.0865, 0.2367], ["O", 0.8351, 0.3589, 0.6202], ["O", 0.6205, 0.0164, 0.4053], ["O", 0.436, 0.1612, 0.7684], ["Al", 0.9391, 0.6325, 0.839], ["O", 0.3888, 0.0991, 0.5707], ["O", 0.2077, 0.2178, 0.343], ["Zr", 0.9947, 0.7426, 0.3284], ["O", 0.7907, 0.5161, 0.3654], ["Zr", 0.0539, 0.0784, 0.3831], ["Zr", 0.9213, 0.2722, 0.4577], ["O", 0.7086, 0.7719, 0.8429], ["O", 0.586, 0.9701, 0.6623], ["Al", 0.3385, 0.9899, 0.7498], ["Al", 0.7355, 0.6732, 0.7992], ["Zr", 0.992, 0.5754, 0.7316], ["Zr", 0.4707, 0.5088, 0.6986], ["Al", 0.7566, 0.0873, 0.356], ["O", 0.4918, 0.44, 0.4286], ["Al", 0.7569, 0.9129, 0.8062], ["O", 0.158, 0.1888, 0.8538], ["O", 0.9128, 0.7182, 0.7851], ["Al", 0.0824, 0.9121, 0.5523], ["O", 0.1734, 0.386, 0.5984], ["Al", 0.4949, 0.8404, 0.2933], ["Al", 0.5378, 0.8849, 0.7246], ["O", 0.2876, 0.5026, 0.7022], ["O", 0.5965, 0.5444, 0.7662], ["O", 0.499, 0.2487, 0.3792], ["Zr", 0.8107, 0.183, 0.7775], ["O", 0.667, 0.9769, 0.7709], ["O", 0.8362, 0.7046, 0.2832], ["O", 0.8624, 0.1933, 0.7025], ["O", 0.0865, 0.1055, 0.7379], ["Zr", 0.829, 0.757, 0.4322], ["O", 0.3211, 0.3266, 0.5199], ["Zr", 0.8885, 0.4109, 0.3547], ["O", 0.4168, 0.7412, 0.3525], ["O", 0.3651, 0.8221, 0.2471], ["O", 0.5648, 0.7485, 0.2601], ["Zr", 0.1239, 0.3138, 0.7208], ["Al", 0.0269, 0.2204, 0.8489], ["O", 0.5349, 0.3619, 0.7011], ["O", 0.8031, 0.0885, 0.4894], ["Al", 0.3234, 0.9468, 0.2716], ["Al", 0.3492, 0.7056, 0.4925], ["Al", 0.1624, 0.81, 0.4408], ["Al", 0.1698, 0.1873, 0.5038], ["O", 0.4605, 0.9824, 0.317], ["O", 0.7967, 0.2327, 0.3207], ["O", 0.5836, 0.3496, 0.5912], ["O", 0.9937, 0.3165, 0.8917], ["O", 0.3327, 0.5587, 0.5163], ["Al", 0.6647, 0.4947, 0.5348], ["O", 0.0064, 0.5484, 0.8069], ["Al", 0.227, 0.8488, 0.6575], ["O", 0.9071, 0.8158, 0.5649], ["O", 0.3953, 0.8412, 0.5383], ["Zr", 0.4555, 0.0596, 0.3899], ["O", 0.1792, 0.8869, 0.5035], ["Zr", 0.0178, 0.8987, 0.7388], ["O", 0.9389, 0.3757, 0.5261], ["O", 0.039, 0.4109, 0.3997], ["Al", 0.7416, 0.7835, 0.6822], ["Al", 0.3472, 0.9639, 0.5278], ["Zr", 0.7227, 0.4457, 0.656], ["O", 0.1201, 0.7817, 0.7132], ["O", 0.1944, 0.9741, 0.7844], ["O", 0.0677, 0.261, 0.4991], ["O", 0.2252, 0.6934, 0.4452], ["O", 0.6707, 0.9216, 0.3283], ["O", 0.0644, 0.4697, 0.6953], ["O", 0.7516, 0.5351, 0.8433], ["O", 0.6384, 0.8714, 0.5445], ["O", 0.0863, 0.0651, 0.5517], ["O", 0.4638, 0.053, 0.4757], ["O", 0.663, 0.7385, 0.3887], ["O", 0.4558, 0.3242, 0.8369], ["O", 0.6347, 0.1172, 0.5595], ["Zr", 0.8461, 0.9599, 0.5554], ["Zr", 0.3694, 0.3888, 0.364], ["O", 0.7014, 0.2545, 0.8037], ["O", 0.78, 0.3128, 0.4219], ["O", 0.3972, 0.8802, 0.7494], ["O", 0.5604, 0.7471, 0.6991], ["O", 0.0949, 0.5861, 0.5876], ["Zr", 0.5299, 0.8079, 0.6137], ["Zr", 0.2652, 0.1813, 0.7966], ["O", 0.2658, 0.9355, 0.3971], ["O", 0.7833, 0.4443, 0.7323], ["Al", 0.9315, 0.7317, 0.6192], ["O", 0.119, 0.8419, 0.6066], ["O", 0.1599, 0.1118, 0.4444], ["Zr", 0.7438, 0.1589, 0.6373], ["O", 0.8215, 0.5587, 0.5714], ["O", 0.8703, 0.0758, 0.8299], ["O", 0.7418, 0.5814, 0.4707], ["O", 0.9339, 0.8821, 0.3604], ["Zr", 0.6057, 0.9887, 0.4942], ["O", 0.3758, 0.3565, 0.6339], ["O", 0.7398, 0.8743, 0.6257], ["O", 0.2603, 0.4716, 0.3174], ["O", 0.5335, 0.5318, 0.536], ["O", 0.9219, 0.8344, 0.67], ["Al", 0.4101, 0.4798, 0.4803], ["O", 0.9093, 0.1306, 0.3903], ["O", 0.3056, 0.3328, 0.7472], ["O", 0.804, 0.8446, 0.75], ["O", 0.6063, 0.2123, 0.6635], ["Al", 0.3653, 0.4487, 0.5761], ["O", 0.1553, 0.8647, 0.2921], ["O", 0.8721, 0.9023, 0.477], ["O", 0.5246, 0.5215, 0.3124], ["Zr", 0.6896, 0.7349, 0.3073], ["Zr", 0.6534, 0.4043, 0.4234], ["Zr", 0.2211, 0.5802, 0.3762], ["O", 0.3103, 0.0195, 0.6805], ["Zr", 0.2146, 0.5648, 0.6376], ["Al", 0.5592, 0.2161, 0.5473], ["O", 0.0651, 0.5956, 0.3349], ["H", 0.4796, 0.524, 0.2805], ["H", 0.4433, 0.1471, 0.2237], ["H", 0.3413, 0.7725, 0.2147], ["H", 0.191, 0.399, 0.2972], ["H", 0.1009, 0.7879, 0.8943], ["H", 0.7085, 0.5082, 0.877], ["H", 0.0077, 0.4015, 0.8786], ["H", 0.4554, 0.4006, 0.8525]]}, "definitions": "The barrier for holes is the channel's valence edge less the insulator's, and that for electrons is the insulator's conduction edge less the channel's. By our own rule, the glass's valence edge passes over one filled level for every 20 anions, which in oxides usually puts it 0.2 to 0.7 eV under the highest, and with nitrogen can put it further. Its conduction edge passes over up to as many empty levels that are spread over fewer than ten atoms.", "run_times": ["r²SCAN and HSE06 on the channel in our DFT code, 2 runs (3 to 12 atoms): 24 to 45 s each on 16 vCPUs (AMD EPYC, Intel Xeon).", "melt, quench and vibrations of the glass with PET-MAD, 6 runs (110 atoms): 1,083 to 4,447 s each on 4 vCPUs (AMD EPYC, Intel Xeon).", "r²SCAN relaxation of the glass in our DFT code, 6 runs (110 atoms): 102 to 348 s each on 16 vCPUs (AMD EPYC, Intel Xeon).", "levels of the glass in our DFT code, once with HSE06 and twice with dielectric-dependent PBE0, 6 runs (110 atoms): 188 to 1,112 s each on 16 vCPUs (AMD EPYC, Intel Xeon).", "melt and quench of the film with PET-MAD, 16 runs (144 atoms): 2,240 to 4,421 s each on 4 vCPUs (AMD EPYC).", "relaxation of the sheet on the film with PET-MAD and D3, 16 runs (180 atoms): 433 to 781 s each on 4 vCPUs (AMD EPYC).", "r²SCAN+rVV10 relaxation of the stack in our DFT code, 16 runs (180 atoms): 71 to 317 s each on 16 vCPUs (AMD EPYC, Intel Xeon)."]}